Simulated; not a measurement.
{"material": "amorphous La₀.₈Sc₀.₂O₁.₅ on monolayer MoS₂", "family": "amorphous insulators on monolayer channels", "design": {"channel": "MoS2", "host": "La", "guest": "Sc", "share": 0.2, "nitrogen": 0}, "what": "one periodic stack of amorphous La₀.₈Sc₀.₂O₁.₅ and monolayer MoS₂, with two interfaces", "formula": "La32Mo12Sc8H8O64S24", "method": "A stack is periodic, with one perfect trigonal prismatic sheet of 12 formula units between the two faces of a film of the insulator. The film was melted and quenched alone by the learned potential PET-MAD, with every mass set to 25 u, and four hydrogens on each face, which extra anions balance (two H₂O in an oxide). Restraints kept it within 21 Å, the anions apart, and each hydrogen on an anion near its face. That potential, with D3's dispersion, laid the sheet on the film and set the stack's height. Then r²SCAN+rVV10 relaxed its atoms for up to about eight steps at Γ, and r²SCAN at one other k-point lined up the sheet and the film's middle by the potentials at their atoms. The insulator's edges are medians over 6 cells of the glass alone, which PET-MAD quenched and r²SCAN relaxed. They are from PBE0 with 1/ε∞ of exact exchange, in one snapshot of PET-MAD's zero-point and 300 K vibrations. The sheet is cut from the 2H crystal, as r²SCAN+rVV10 relaxes that. Its edges are the free sheet's in HSE06, each moved as spin–orbit coupling moves r²SCAN's. The code is our DFT code, but for the crystal, the spin–orbit shifts and the glass's ε∞, which are VASP's.", "check_against_measurements": {"summary": "This method failed its check, against 20 barriers for holes by photoemission on MoS₂ and WS₂ of one or more layers. A change of insulator was 1.31 eV off (root mean square), where 0.5 was allowed and predicting no change gives 1.28. The values were 1.0 eV off, and the worst, one each of TiO₂ and ZnO, 2.5 eV. Three changes of channel on silica were 0.95 eV off, against 0.57. Six conduction edges by internal photoemission were from 0.4 eV too low to 1.4 eV too high. These figures are from before hydrogen was tethered to the anions in the melt. The channel's gap, which the barrier for electrons subtracts, is unchecked, as are the density, the permittivity and the bonds.", "properties": {}}, "caveats": ["The barriers rest on the dipoles of the film's faces, which the potential and the assumed amount of hydrogen set, and the standard errors leave that out. The potential feels no long-range field, and nothing keeps a film unpolarised. So a stack's barriers are for the film's middle, between faces whose own can differ by 2 eV. An insulator that is grown on a sheet may meet it quite differently, and its screening of the sheet's gap isn't included.", "A stack has a gap if r²SCAN gives it over 0.3 eV at its one k-point. The others are averaged in, and the mean is unsound if they are the majority.", "By our own rule, a cell is partly crystallised if its cations' strongest Bragg peak is over half a perfect crystal's. Glassy ones have 0.15 to 0.4 of it, and some lie between.", "The hybrid's gaps of these glasses can miss those of real films by about 2 eV either way. Silica's is 9.9 eV against a measured 8.9 (Afanas'ev and Stesmans, 2000).", "The quick quench leaves defects in some films, such as molecules of water, or silicon with under four anions."], "this_stack": {"electron_barrier_ev": 3.952, "hole_barrier_ev": -0.715, "r2scan_gap_at_one_k_point_ev": 0.614}, "mean_of_all_stacks": {"electron_barrier_ev": 3.79, "hole_barrier_ev": -0.552, "percent_with_a_gap": 93.333}, "partly_crystallised": false, "strongest_bragg_peak_of_the_cations": 0.328, "closest_pair_across_without_hydrogen": {"atoms": "S–O", "angstrom": 2.68}, "hydrogens_on_no_anion": 0, "oxygens_with_two_or_more_hydrogens": 0, "quench_ps": 15.6, "structure_from_learned_potential": {"lattice_angstrom": [[11.0, 0.0, 0.0], [-5.5, 9.526, 0.0], [0.0, 0.0, 24.614]], "sites_fractional": [["Mo", 0.136, 0.6352, 0.0703], ["S", 0.8037, 0.3061, 0.0041], ["S", 0.8033, 0.3022, 0.1309], ["Mo", 0.3026, 0.9714, 0.0695], ["S", 0.971, 0.64, 0.0092], ["S", 0.9694, 0.6362, 0.1339], ["Mo", 0.1365, 0.1369, 0.0682], ["S", 0.8062, 0.8031, 0.0051], ["S", 0.8005, 0.8034, 0.1316], ["Mo", 0.3018, 0.4684, 0.066], ["S", 0.971, 0.1374, 0.0044], ["S", 0.9697, 0.1384, 0.1301], ["Mo", 0.4696, 0.8018, 0.0672], ["S", 0.1353, 0.4722, 0.0043], ["S", 0.1371, 0.4673, 0.131], ["Mo", 0.4706, 0.3041, 0.0673], ["S", 0.1338, 0.9684, 0.007], ["S", 0.1374, 0.9732, 0.133], ["Mo", 0.636, 0.6358, 0.0672], ["S", 0.3032, 0.3012, 0.0039], ["S", 0.3042, 0.3048, 0.1301], ["Mo", 0.8043, 0.9706, 0.067], ["S", 0.4701, 0.6365, 0.0028], ["S", 0.466, 0.632, 0.1288], ["Mo", 0.6377, 0.1394, 0.0666], ["S", 0.2989, 0.8011, 0.0074], ["S", 0.3063, 0.8041, 0.1326], ["Mo", 0.8023, 0.4693, 0.0693], ["S", 0.4679, 0.1354, 0.0046], ["S", 0.4735, 0.1401, 0.1302], ["Mo", 0.9699, 0.8052, 0.0708], ["S", 0.6386, 0.4702, 0.0043], ["S", 0.6348, 0.4705, 0.1314], ["Mo", 0.9696, 0.3041, 0.0671], ["S", 0.6358, 0.9705, 0.0036], ["S", 0.6372, 0.9733, 0.1286], ["O", 0.7822, 0.1185, 0.7348], ["O", 0.7508, 0.3191, 0.4951], ["O", 0.1428, 0.5153, 0.6928], ["O", 0.095, 0.844, 0.7413], ["La", 0.8988, 0.3795, 0.7159], ["La", 0.4309, 0.0569, 0.3456], ["La", 0.151, 0.0923, 0.2692], ["O", 0.3534, 0.2535, 0.7681], ["O", 0.2793, 0.7715, 0.6296], ["La", 0.4131, 0.0801, 0.6257], ["La", 0.9409, 0.0971, 0.8015], ["Sc", 0.1469, 0.1599, 0.4033], ["O", 0.7974, 0.8908, 0.3651], ["Sc", 0.4267, 0.3817, 0.6013], ["La", 0.8484, 0.057, 0.6545], ["O", 0.952, 0.7934, 0.5407], ["O", 0.5528, 0.4491, 0.8565], ["La", 0.7997, 0.4382, 0.5798], ["O", 0.0406, 0.3324, 0.7773], ["O", 0.3864, 0.9161, 0.4245], ["O", 0.4921, 0.6529, 0.3259], ["O", 0.3526, 0.6642, 0.5297], ["La", 0.1705, 0.4982, 0.5984], ["La", 0.8495, 0.1312, 0.3484], ["O", 0.0827, 0.2069, 0.3323], ["La", 0.4875, 0.1199, 0.4826], ["O", 0.717, 0.8693, 0.4839], ["O", 0.5432, 0.9313, 0.3199], ["O", 0.5666, 0.2758, 0.3898], ["Sc", 0.1971, 0.0595, 0.7251], ["O", 0.0911, 0.0037, 0.4576], ["La", 0.804, 0.4115, 0.4103], ["O", 0.8856, 0.0313, 0.2574], ["O", 0.9139, 0.0417, 0.5684], ["La", 0.5716, 0.0497, 0.7735], ["O", 0.7704, 0.8076, 0.6669], ["O", 0.9507, 0.5699, 0.8883], ["O", 0.3839, 0.0179, 0.7188], ["La", 0.0466, 0.8121, 0.8373], ["O", 0.0506, 0.124, 0.7104], ["La", 0.5556, 0.8213, 0.4065], ["O", 0.6108, 0.6044, 0.4268], ["O", 0.3963, 0.205, 0.5508], ["La", 0.7391, 0.7715, 0.5666], ["Sc", 0.5497, 0.7087, 0.6794], ["O", 0.6601, 0.2988, 0.7565], ["O", 0.5839, 0.5319, 0.5553], ["La", 0.8139, 0.1224, 0.4993], ["O", 0.2296, 0.977, 0.8937], ["O", 0.9011, 0.3101, 0.6207], ["O", 0.3425, 0.2437, 0.6664], ["O", 0.9238, 0.5455, 0.7803], ["La", 0.0128, 0.6549, 0.3114], ["O", 0.2786, 0.8968, 0.5362], ["O", 0.952, 0.3991, 0.3468], ["La", 0.8758, 0.8031, 0.4365], ["O", 0.5705, 0.0457, 0.5503], ["Sc", 0.4372, 0.759, 0.2786], ["O", 0.0035, 0.84, 0.2771], ["La", 0.8549, 0.6936, 0.7197], ["O", 0.1636, 0.9658, 0.6288], ["O", 0.1227, 0.2645, 0.8791], ["O", 0.6073, 0.3426, 0.6422], ["Sc", 0.0939, 0.7693, 0.5927], ["O", 0.5883, 0.779, 0.2256], ["La", 0.2037, 0.4611, 0.3463], ["La", 0.1949, 0.7223, 0.4671], ["O", 0.3653, 0.0786, 0.2553], ["La", 0.7704, 0.7806, 0.282], ["O", 0.3037, 0.6098, 0.4209], ["O", 0.2292, 0.6586, 0.2945], ["La", 0.5269, 0.4558, 0.352], ["O", 0.8388, 0.2401, 0.857], ["O", 0.2516, 0.3503, 0.5564], ["O", 0.3908, 0.5272, 0.6475], ["O", 0.2414, 0.7576, 0.8299], ["La", 0.404, 0.5043, 0.4836], ["O", 0.982, 0.1881, 0.4331], ["O", 0.3184, 0.5183, 0.8083], ["La", 0.5636, 0.6492, 0.8182], ["La", 0.251, 0.3875, 0.7273], ["O", 0.5884, 0.8461, 0.6167], ["La", 0.7226, 0.3934, 0.8458], ["O", 0.3142, 0.3525, 0.4087], ["O", 0.2292, 0.0704, 0.3519], ["O", 0.5833, 0.5539, 0.731], ["O", 0.8208, 0.7842, 0.8065], ["O", 0.9862, 0.6628, 0.4083], ["O", 0.6007, 0.8976, 0.8507], ["O", 0.685, 0.0868, 0.419], ["O", 0.0522, 0.5864, 0.5457], ["La", 0.1128, 0.4812, 0.8478], ["O", 0.5125, 0.1373, 0.8537], ["La", 0.3906, 0.9191, 0.8932], ["O", 0.4898, 0.7887, 0.738], ["La", 0.1337, 0.0702, 0.548], ["O", 0.9388, 0.6183, 0.6453], ["La", 0.2468, 0.7501, 0.7257], ["La", 0.3246, 0.2129, 0.8589], ["O", 0.1199, 0.0491, 0.807], ["O", 0.7656, 0.5748, 0.3216], ["O", 0.3318, 0.3687, 0.2794], ["Sc", 0.5266, 0.3447, 0.7179], ["Sc", 0.4316, 0.8374, 0.5716], ["H", 0.3713, 0.4176, 0.2458], ["H", 0.8645, 0.0547, 0.2223], ["H", 0.41, 0.0902, 0.2205], ["H", 0.6182, 0.8476, 0.1969], ["H", 0.8105, 0.2073, 0.8937], ["H", 0.0836, 0.2317, 0.9147], ["H", 0.9509, 0.5777, 0.9274], ["H", 0.6625, 0.9377, 0.8814]]}, "structure_after_r2scan": {"lattice_angstrom": [[11.0, 0.0, 0.0], [-5.5, 9.526, 0.0], [0.0, 0.0, 24.614]], "sites_fractional": [["Mo", 0.1064, 0.6705, 0.0696], ["S", 0.7729, 0.3392, 0.004], ["S", 0.7739, 0.3382, 0.1314], ["Mo", 0.2737, 0.0058, 0.0691], ["S", 0.941, 0.6738, 0.0063], ["S", 0.9396, 0.6716, 0.1328], ["Mo", 0.1078, 0.1714, 0.068], ["S", 0.7753, 0.8387, 0.0046], ["S", 0.7745, 0.8383, 0.1317], ["Mo", 0.2733, 0.5043, 0.0674], ["S", 0.9405, 0.171, 0.0044], ["S", 0.9411, 0.1729, 0.1309], ["Mo", 0.4403, 0.8373, 0.0694], ["S", 0.1076, 0.5057, 0.0045], ["S", 0.1066, 0.5026, 0.1318], ["Mo", 0.4416, 0.3395, 0.0678], ["S", 0.1086, 0.0052, 0.0047], ["S", 0.1079, 0.0065, 0.1326], ["Mo", 0.6076, 0.6719, 0.0681], ["S", 0.2747, 0.3379, 0.0042], ["S", 0.2745, 0.3386, 0.1313], ["Mo", 0.7743, 0.0045, 0.0683], ["S", 0.4406, 0.6724, 0.0043], ["S", 0.4383, 0.6682, 0.1312], ["Mo", 0.6075, 0.1723, 0.0676], ["S", 0.2715, 0.8372, 0.0076], ["S", 0.2738, 0.8381, 0.1333], ["Mo", 0.7733, 0.5054, 0.0686], ["S", 0.4391, 0.1708, 0.0043], ["S", 0.4428, 0.1742, 0.131], ["Mo", 0.9419, 0.8401, 0.0689], ["S", 0.6081, 0.506, 0.0044], ["S", 0.6069, 0.5057, 0.132], ["Mo", 0.9401, 0.3386, 0.0674], ["S", 0.607, 0.0041, 0.005], ["S", 0.608, 0.0061, 0.1316], ["O", 0.7912, 0.1004, 0.7326], ["O", 0.7571, 0.31, 0.4947], ["O", 0.1551, 0.499, 0.6924], ["O", 0.1063, 0.8253, 0.7423], ["La", 0.9093, 0.3621, 0.714], ["La", 0.4223, 0.0421, 0.3437], ["La", 0.1429, 0.0874, 0.2708], ["O", 0.3664, 0.2359, 0.7687], ["O", 0.2948, 0.7531, 0.6284], ["La", 0.4334, 0.0686, 0.626], ["La", 0.9538, 0.078, 0.799], ["Sc", 0.1529, 0.1627, 0.4043], ["O", 0.8027, 0.8903, 0.365], ["Sc", 0.443, 0.3692, 0.6006], ["La", 0.8606, 0.0416, 0.6526], ["O", 0.9763, 0.7881, 0.5404], ["O", 0.5673, 0.4326, 0.86], ["La", 0.8112, 0.4249, 0.5796], ["O", 0.0482, 0.3124, 0.7756], ["O", 0.3868, 0.9075, 0.422], ["O", 0.5071, 0.6496, 0.3218], ["O", 0.3683, 0.6532, 0.5275], ["La", 0.1878, 0.4877, 0.5965], ["La", 0.8492, 0.1375, 0.3528], ["O", 0.0811, 0.2075, 0.3329], ["La", 0.4993, 0.1069, 0.4824], ["O", 0.7095, 0.8348, 0.4836], ["O", 0.5487, 0.9293, 0.3181], ["O", 0.5725, 0.2595, 0.3821], ["Sc", 0.2116, 0.0399, 0.7238], ["O", 0.1114, 0.0083, 0.4579], ["La", 0.7962, 0.4276, 0.4149], ["O", 0.8685, 0.0304, 0.2528], ["O", 0.9268, 0.0254, 0.5664], ["La", 0.5848, 0.03, 0.7748], ["O", 0.7838, 0.79, 0.667], ["O", 0.9617, 0.5481, 0.894], ["O", 0.3992, 0.0036, 0.72], ["La", 0.055, 0.7931, 0.8374], ["O", 0.0637, 0.1045, 0.7103], ["La", 0.5581, 0.8212, 0.4068], ["O", 0.6492, 0.5565, 0.4246], ["O", 0.414, 0.1939, 0.5524], ["La", 0.7583, 0.7569, 0.5668], ["Sc", 0.5637, 0.6948, 0.6786], ["O", 0.6742, 0.2842, 0.7596], ["O", 0.6077, 0.5157, 0.557], ["La", 0.8214, 0.1125, 0.5031], ["O", 0.2288, 0.9542, 0.9015], ["O", 0.9156, 0.2921, 0.6186], ["O", 0.3588, 0.2313, 0.6665], ["O", 0.9481, 0.528, 0.7849], ["La", 0.0098, 0.647, 0.3102], ["O", 0.2956, 0.8859, 0.5368], ["O", 0.9543, 0.4056, 0.3503], ["La", 0.8928, 0.8101, 0.4355], ["O", 0.5863, 0.036, 0.5515], ["Sc", 0.4435, 0.756, 0.278], ["O", 0.0002, 0.8375, 0.2738], ["La", 0.8671, 0.6771, 0.7191], ["O", 0.1822, 0.9507, 0.6319], ["O", 0.1294, 0.2496, 0.8802], ["O", 0.628, 0.3259, 0.6457], ["Sc", 0.1101, 0.7564, 0.5936], ["O", 0.5937, 0.8089, 0.2176], ["La", 0.2075, 0.461, 0.3468], ["La", 0.2005, 0.7122, 0.4672], ["O", 0.3541, 0.0668, 0.2514], ["La", 0.7677, 0.7787, 0.2835], ["O", 0.3187, 0.6101, 0.4187], ["O", 0.2365, 0.6581, 0.2912], ["La", 0.5272, 0.4371, 0.3462], ["O", 0.8239, 0.1937, 0.8539], ["O", 0.2782, 0.348, 0.5527], ["O", 0.4061, 0.5128, 0.6471], ["O", 0.2543, 0.7439, 0.8319], ["La", 0.434, 0.5037, 0.4824], ["O", 0.9824, 0.1783, 0.4336], ["O", 0.3292, 0.5013, 0.8071], ["La", 0.5744, 0.633, 0.8169], ["La", 0.2625, 0.3684, 0.7252], ["O", 0.6041, 0.8316, 0.6161], ["La", 0.7344, 0.3731, 0.8466], ["O", 0.3249, 0.3542, 0.4074], ["O", 0.2273, 0.0704, 0.3502], ["O", 0.5968, 0.5372, 0.7318], ["O", 0.8336, 0.7732, 0.8068], ["O", 0.9952, 0.671, 0.4054], ["O", 0.5969, 0.8676, 0.8557], ["O", 0.683, 0.0664, 0.4252], ["O", 0.0643, 0.5749, 0.5453], ["La", 0.1226, 0.4704, 0.8423], ["O", 0.5149, 0.1159, 0.8579], ["La", 0.3955, 0.8988, 0.8947], ["O", 0.5049, 0.7742, 0.7385], ["La", 0.1516, 0.057, 0.5486], ["O", 0.9547, 0.6062, 0.6459], ["La", 0.2601, 0.7331, 0.724], ["La", 0.3334, 0.1957, 0.8584], ["O", 0.1343, 0.0304, 0.8082], ["O", 0.764, 0.5681, 0.3104], ["O", 0.3243, 0.361, 0.2749], ["Sc", 0.54, 0.3276, 0.7192], ["Sc", 0.4475, 0.8244, 0.5702], ["H", 0.3708, 0.4167, 0.2433], ["H", 0.8874, 0.1026, 0.2267], ["H", 0.4058, 0.062, 0.2209], ["H", 0.6646, 0.9069, 0.2217], ["H", 0.7794, 0.1486, 0.8877], ["H", 0.0739, 0.2116, 0.9126], ["H", 0.9647, 0.559, 0.9328], ["H", 0.6771, 0.9213, 0.879]]}, "definitions": "The barrier for holes is the channel's valence edge less the insulator's, and that for electrons is the insulator's conduction edge less the channel's. By our own rule, the glass's valence edge passes over one filled level for every 20 anions, which in oxides usually puts it 0.2 to 0.7 eV under the highest, and with nitrogen can put it further. Its conduction edge passes over up to as many empty levels that are spread over fewer than ten atoms.", "run_times": ["r²SCAN and HSE06 on the channel in our DFT code, 2 runs (3 to 12 atoms): 8 to 30 s each on 16 vCPUs (AMD EPYC, Intel Xeon).", "melt, quench and vibrations of the glass with PET-MAD, 6 runs (100 atoms): 1,864 to 2,225 s each on 4 vCPUs (AMD EPYC).", "r²SCAN relaxation of the glass in our DFT code, 6 runs (100 atoms): 293 to 573 s each on 16 vCPUs (AMD EPYC, Intel Xeon).", "levels of the glass in our DFT code, once with HSE06 and twice with dielectric-dependent PBE0, 6 runs (100 atoms): 297 to 589 s each on 16 vCPUs (AMD EPYC, Intel Xeon).", "melt and quench of the film with PET-MAD, 16 runs (112 atoms): 805 to 1,923 s each on 4 vCPUs (AMD EPYC, Intel Xeon).", "relaxation of the sheet on the film with PET-MAD and D3, 16 runs (148 atoms): 328 to 541 s each on 4 vCPUs (AMD EPYC).", "r²SCAN+rVV10 relaxation of the stack in our DFT code, 15 runs (148 atoms): 87 to 281 s each on 16 vCPUs (AMD EPYC, Intel Xeon).", "r²SCAN+rVV10 relaxation of the stack in our DFT code, with no result as it stopped with an error, 2 runs: 368 to 501 s each on 16 vCPUs (AMD EPYC, Intel Xeon)."]}